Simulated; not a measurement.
{"formula": "BaYCuSe3", "space_group": "Cmcm", "property": "Bader charges", "method": {"name": "r²SCAN+rVV10, with Bader's analysis of the density", "program": "our DFT code", "known_error": "In our tests on over 100 crystals, our DFT code's and VASP's mean charges of an element differed by 0.01 e in the median, and by about 0.3 e at most, in perchlorates, where our DFT code's match a calculation with all the electrons."}, "notes": ["A Bader charge is not an oxidation state: in a salt it's usually smaller, and in an alloy it also counts how the atoms share the space.", "Our own script averages the atoms' charges, and gives any maximum of the density on a bond between two like atoms of a non-metal or metalloid to those atoms.", "The remaining notes are on the crystal's structure and ground state.", "r²SCAN+rVV10 puts Cu's and Ag's filled d levels too high, so such a compound's gap is typically 0.6 to 1.1 eV too narrow, and can close."], "structure": {"cell": {"a": 4.148, "b": 13.908, "c": 10.591}, "sites": [["Ba", "4c", 0, 0.2538, 0.25], ["Y", "4a", 0, 0, 0], ["Cu", "4c", 0, 0.5329, 0.25], ["Se", "4c", 0, 0.9321, 0.25], ["Se", "8f", 0, 0.3649, 0.5617]], "relaxed_in": "r²SCAN+rVV10", "starting_structure": "a calculated one from the Open Quantum Materials Database"}, "values": {"mean_charges_e": {"Ba": 1.45, "Y": 1.94, "Cu": 0.29, "Se": -1.23}, "mean_basin_volumes_Å3": {"Ba": 26.5, "Y": 14.8, "Cu": 14.6, "Se": 32.3}}, "ground_state": {"method": "r²SCAN+rVV10", "program": "our DFT code", "energy_above_hull_meV_per_atom": 0, "magnetic_order": "none"}, "notes_on_the_results": {"notes": ["The remaining notes are on the crystal's structure and ground state.", "The crystal's relaxation began in space group Pnma with 24 atoms in the primitive cell, and ended within 0.03 Å of the higher symmetry of space group Cmcm."]}, "run_times": {"this_property": ["Our DFT code, r²SCAN+rVV10 single point with Bader charges (12 atoms, 144 k-points): 49 s on 4 vCPUs (Intel Xeon)."]}}